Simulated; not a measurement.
{"formula": "C16H12N4O22Rb2U", "space_group": "P-1", "property": "refractive index and optical absorption", "method": {"name": "r²SCAN+U by independent particles, moved to HSE06's gap, without excitons, local fields, phonons or spin–orbit coupling", "program": "dft", "known_error": "In our tests on 54 crystals with direct gaps over 1.2 eV, it missed the refractive index measured below the gap by 3% on average, while Abbe numbers were about a quarter too high, and absorption near the edge was often only half the measured."}, "notes": ["The onsets share the error of HSE06's gap.", "Coordinates of k are in the reciprocal axes of the conventional cell.", "The remaining notes are on the crystal's structure and ground state.", "In our tests on UO₂, CeO₂ and CeF₃, the gap in r²SCAN+U was about 1 to 3 eV too narrow (against the measured gaps in Chen and Kaltsoyannis, J. Phys. Chem. C 126, 11426, 2022; Lukens et al., Chemical Science, 2023; and Itoh et al., Journal of Luminescence, 2009).", "With spin–orbit coupling a gap in r²SCAN+U is usually too narrow, so it needn't be nearer the real one than the gap without."], "caution": "Some of these results are doubtful; see the notes after them.", "values": {"refractive_index_at_long_wavelengths": 1.67, "electronic_permittivity": 2.79, "refractive_index_at_589_nm": 1.7, "refractive_index_at_589_nm_by_polarisation": {"at 25° from a": 1.57, "at 23° from b": 1.73, "at 20° from c": 1.8}, "birefringence_at_long_wavelengths": 0.196, "birefringence_at_589_nm": 0.226, "abbe_number": 27, "onset_of_direct_absorption_at_1_per_μm_eV": 4.2, "onset_above_band_gap_eV": 0.1, "onset_of_direct_absorption_at_10_per_μm_eV": 4.61, "direct_absorption_at_589_nm_per_μm": 0, "efficiency_of_an_ideal_solar_cell_0.5_μm_thick_by_direct_absorption_percent": 0.0}, "structure": {"cell": {"a": 8.191, "b": 8.743, "c": 10.411, "alpha": 109.5, "beta": 108.27, "gamma": 88.86}, "sites": [["Rb", "2i", 0.0595, 0.2681, 0.4896], ["U", "1a", 0, 0, 0], ["C", "2i", 0.1603, 0.6546, 0.8261], ["C", "2i", 0.1796, 0.9088, 0.3075], ["C", "2i", 0.1875, 0.6243, 0.9649], ["C", "2i", 0.2072, 0.754, 0.2013], ["C", "2i", 0.2509, 0.4871, 0.9971], ["C", "2i", 0.265, 0.3323, 0.8825], ["C", "2i", 0.2759, 0.6188, 0.2334], ["C", "2i", 0.3227, 0.6113, 0.3828], ["O", "2i", 0.0876, 0.7823, 0.8204], ["O", "2i", 0.1235, 0.0166, 0.2527], ["O", "2i", 0.1398, 0.265, 0.778], ["O", "2i", 0.1902, 0.1179, 0.0296], ["O", "2i", 0.217, 0.5631, 0.733], ["O", "2i", 0.211, 0.9209, 0.4354], ["O", "2i", 0.2196, 0.5474, 0.4164], ["O", "2i", 0.4186, 0.2814, 0.9102], ["O", "2i", 0.4522, 0.0302, 0.714], ["O", "2i", 0.4804, 0.6729, 0.4641], ["O", "2i", 0.4924, 0.7166, 0.7225], ["N", "2i", 0.1638, 0.7533, 0.0673], ["N", "2i", 0.2953, 0.4861, 0.1315], ["H", "2i", 0.37, 0.0006, 0.6168], ["H", "2i", 0.4134, 0.3093, 0.2053], ["H", "2i", 0.4209, 0.1744, 0.829], ["H", "2i", 0.3879, 0.6568, 0.7164], ["H", "2i", 0.471, 0.9283, 0.7336], ["H", "2i", 0.4967, 0.678, 0.5668]], "relaxed_in": "r²SCAN+U (U = 1 eV on uranium)", "starting_structure": "a measured one from the Crystallography Open Database"}, "ground_state": {"method": "r²SCAN+U", "program": "dft", "energy_above_hull_meV_per_atom": 136, "magnetic_order": "none"}, "notes_on_the_results": {"notes": ["Every transition is moved up by 1.38 eV, which makes the least direct gap 4.11 eV, as in HSE06. That is also its band gap, to within 0.02 eV.", "The transition across r²SCAN+U's least direct gap, at the zone-boundary point k = (0.5, 0.5, −0.5), is forbidden or nearly so: its Kane energy 2|p|²/m is under 0.01 eV. No transition at that point up to 3.0 eV higher has a mean Kane energy of 1 eV.", "Some polarisation reaches 1 per μm at 4.18 eV, and at 4.51 eV all of them do, a spread of 0.34 eV. The first polarisation lies at 28° from c and the last nearly perpendicular to the bc plane, 73° apart.", "Up to 11 eV, the mean ε₂, smoothed by 0.1 eV, has peaks of 2.1 at 5.5 eV, 1.8 at 7.7 eV, 2.5 at 8.6 eV and 1.7 at 9.0 eV.", "Local fields, which are strong in a molecule or a molecular ion, would lower the index most along its bonds, and can halve the birefringence, though they hardly changed a carbonate's. With an empty 5f shell, the real absorption can begin far under HSE06's gap. UO₃'s begins about 1 eV under it (Wei et al., Chem. Sci. 16, 6744, 2025), and uranyl salts absorb from 2.5 eV (Skrodzki et al., Sci. Rep. 8, 11629, 2018), though our HSE06 gives UO₂F₂ a gap of 5.0 eV. If p, d or f levels of uranium form a band edge, spin–orbit coupling mixes them, which can brighten a weak or forbidden transition, though not one that parity forbids, and can shrink the spread between polarisations. r²SCAN+U misplaces the f levels of uranium, so the transitions from or to them are unreliable.", "Spin–orbit coupling, which is left out, narrows the least direct gap by 0.08 eV, and may move the onsets by as much.", "A uranyl group also absorbs light from about 2.5 eV (Skrodzki et al., 2018, Sci. Rep. 8, 11629), by an excitation within the group, which a band gap leaves out."]}, "run_times": {"this_property": ["HSE06 single point with band energies (57 atoms, 18 k-points, bands at 7 k-points): 4.9 min on 32 vCPUs (Intel Xeon).", "r²SCAN+U single point with independent-particle optics, 2 runs (57 atoms, 72 k-points): 2.2 min (1 k-point for the optics, 96 empty bands) and 57 min (163 empty bands, k·p interpolation between the k-points) on 16 vCPUs (Intel Xeon).", "Together these used 18 vCPU-hours."]}}